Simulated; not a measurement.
{"formula": "La2Zr2O7", "space_group": "Cmc2_1", "property": "Seebeck coefficient against doping and temperature", "of": {"carriers": "electrons"}, "method": {"name": "Boltzmann equation at a constant relaxation time, on HSE06's bands with spin–orbit coupling, as our own script fitted them to its levels and r²SCAN's", "program": "The DFT code and BoltzTraP2 26.3.1", "known_error": "In our only tests with gaps over 1 eV in r²SCAN, on three oxides and TiCoSb, whose gaps reach 2.2 eV, it fell short of all 14 measured coefficients, typically by a third. Our checks add no k-points between the lines that a note describes, so a value can occasionally be off by several times what they show, above all where many bands cross near an edge, as in a supercell."}, "notes": ["Each mass is that of one parabolic band with as many electrons and the same conductivity or Seebeck coefficient.", "While one sign of carrier conducts, the coefficient depends on how the relaxation time changes with energy, and not on its length. The second set of values has scattering in proportion to the density of states, which in doped crystals missed measurements by more, nearly always falling short, and sometimes had the wrong sign.", "The highest power factor is sought among the dopings of 10¹⁷ to 10²¹ per cm³ that give the coefficient the carriers' own sign, and leave the Fermi level within 0.5 eV of the gap.", "Doping only moves the Fermi level in the static crystal's bands, which is crude at 10²¹ per cm³. Phonon drag and polarons are left out, and whether the crystal can be so doped or so heated isn't calculated.", "The remaining notes are on the crystal's structure and ground state.", "The gap in r²SCAN is typically 20 to 30% too narrow, by our tests."], "caution": "Some of these results are doubtful; see the notes after them.", "values": {"net_doping_per_cm3": [1e+18, 1e+19, 1e+20, 1e+21], "seebeck_coefficient_microvolt_per_K": {"300 K": [-550, -353, -167, -26], "600 K": [-625, -427, -231, -52], "900 K": [-661, -463, -265, -77]}, "seebeck_coefficient_with_scattering_by_density_of_states_microvolt_per_K": {"300 K": [-503, -308, -140, -21], "600 K": [-604, -406, -217, -46], "900 K": [-647, -449, -253, -62]}, "seebeck_coefficient_by_axis_microvolt_per_K": {"a": {"300 K": [-558, -361, -173, -29], "600 K": [-629, -431, -234, -56], "900 K": [-665, -467, -269, -81]}, "b": {"300 K": [-471, -272, -68, null], "600 K": [-522, -323, -120, null], "900 K": [-559, -360, -161, null]}, "c": {"300 K": [-560, -364, -180, -12], "600 K": [-635, -437, -240, -25], "900 K": [-661, -462, -262, -50]}}, "conductivity_over_relaxation_time_1e18_per_ohm_m_s": {"300 K": [0.022, 0.22, 2.0, 17], "600 K": [0.019, 0.19, 1.9, 16], "900 K": [0.018, 0.18, 1.8, 15]}, "conductivity_over_relaxation_time_by_axis_1e18_per_ohm_m_s": {"a": {"300 K": [0.051, 0.51, 5.0, 42], "600 K": [0.048, 0.48, 4.7, 41], "900 K": [0.045, 0.45, 4.5, 40]}, "b": {"300 K": [0.0063, 0.06, 0.38, null], "600 K": [0.0027, 0.026, 0.2, null], "900 K": [0.0015, 0.015, 0.12, null]}, "c": {"300 K": [0.0082, 0.082, 0.8, 8.1], "600 K": [0.0081, 0.081, 0.8, 6.8], "900 K": [0.0077, 0.077, 0.76, 6.0]}}, "fermi_level_above_the_conduction_band_bottom_eV": {"300 K": [-0.1, -0.04, 0.03, 0.25], "600 K": [-0.26, -0.14, -0.01, 0.25], "900 K": [-0.43, -0.25, -0.06, 0.24]}, "conductivity_mass_in_electron_masses": {"300 K": [1.3, 1.3, 1.4, 1.7], "600 K": [1.4, 1.5, 1.5, 1.8], "900 K": [1.6, 1.6, 1.6, 1.8]}, "seebeck_mass_in_electron_masses": {"300 K": [1.6, 1.6, 1.5, 0.87], "600 K": [1.4, 1.4, 1.3, 0.87], "900 K": [1.2, 1.2, 1.2, 0.89]}, "highest_power_factor_over_relaxation_time_1e10_W_per_m_K2_s": {"300 K": 5.8, "600 K": 11, "900 K": 15}, "doping_at_that_power_factor_per_cm3": {"300 K": 1e+20, "600 K": 2e+20, "900 K": 3e+20}, "seebeck_coefficient_at_that_power_factor_microvolt_per_K": {"300 K": -156, "600 K": -171, "900 K": -174}, "gap_of_these_bands_eV": 5.32}, "structure": {"cell": {"a": 4.087, "b": 27.558, "c": 5.79}, "sites": [["La", "4a", 0, 0.0566, 0], ["La", "4a", 0, 0.2161, 0.4416], ["Zr", "4a", 0, 0.3423, 0.4534], ["Zr", "4a", 0, 0.4461, 0.9679], ["O", "4a", 0, 0.0415, 0.4389], ["O", "4a", 0, 0.1483, 0.9399], ["O", "4a", 0, 0.2849, 0.6849], ["O", "4a", 0, 0.2898, 0.195], ["O", "4a", 0, 0.3901, 0.7405], ["O", "4a", 0, 0.4114, 0.2746], ["O", "4a", 0, 0.4861, 0.6374]], "relaxed_in": "r²SCAN", "starting_structure": "a guess, made by putting other elements into another crystal's structure, and relaxing or resizing it with learned potentials"}, "ground_state": {"method": "r²SCAN", "program": "dft", "energy_above_hull_meV_per_atom": 70, "magnetic_order": "none"}, "notes_on_the_results": {"notes": ["The bands are r²SCAN's, corrected by a fit to HSE06's own levels at 36 k-points. Near the edges the fit misses a point that is left out of it by about 6 meV, on average.", "The bands have a gap of 5.32 eV, against a gap of 4.24 eV in r²SCAN with spin–orbit coupling. HSE06 places f bands only roughly, so these results would be unreliable if the narrow f bands of La lay near a band edge, which this calculation doesn't tell.", "The sums count the calculated bands' states within 1.2 eV of the band edges, with BoltzTraP2's limit on the Fermi function's argument (fd._FD_XMAX) set to 60. For the second set, our script finds the mean squared velocity at each energy in bins of 0.005 meV, on up to eight randomly shifted k-meshes.", "BoltzTraP2 interpolated the bands from 245 k-points that symmetry leaves distinct, and misses further points near the edges by about 1 meV. The crystal's lattice planes lie up to 13.8 Å apart, so each k-point near a band edge was put on a line of 12 across the zone, at right angles to those planes. As a check, the sums were repeated with lines of half as many, and with a Fourier series that is smoother from one line to the next, each time with other random shifts. That changes the given tables of Seebeck coefficients and conductivities by 3% or less, with a coefficient's size taken as at least 86 μV/K and at most 500. Any that it changes by over 5%, or doesn't give, is null, as is an axis's coefficient wherever its conductivity is. So is any mass or power factor that rests on one, or itself changes by over 10%, or whose best doping isn't settled. The values along an axis are null wherever it conducts under 2% as well as the best, since the fit's errors of a few meV can exceed the bands' own dispersion along it.", "The values without an axis are for grains of all orientations side by side. It can conduct under 5% as well along b as it does at best, so the coefficient there is of little use.", "The remaining notes are on the crystal's structure and ground state.", "The crystal lies 70 meV per atom above another structure of this formula, a measured one (COD 2002248) in space group Fd-3m."]}, "run_times": {"this_property": ["r²SCAN+SOC single point with band energies, 6 runs (22 atoms, 40 k-points): from 40 s (bands at 6 k-points) to 6.8 min (bands at 76 k-points) on 16 vCPUs, summing to 13 min.", "Gaussian-process model of a hybrid's correction to the bands, 3 runs: 1 to 2 s each on 4 vCPUs (Intel Xeon), summing to 4 s.", "HSE06+SOC single point with band energies, 3 runs (22 atoms, 15 k-points, light settings): from 4.6 min (bands at 9 k-points) to 5.2 min (bands at 12 k-points) on 32 vCPUs (AMD EPYC), summing to 15 min.", "BoltzTraP2, band interpolation and Boltzmann transport, 3 runs (22 atoms, 56 bands): from 49 s (130 irreducible k-points) to 73 s (245 irreducible k-points) on 4 vCPUs (AMD EPYC), summing to 2.9 min.", "Together these used 12 vCPU-hours."]}}